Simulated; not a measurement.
{"formula": "Cs2KCd2Cl7", "space_group": "I4/mmm", "property": "Bader charges", "method": {"name": "r²SCAN+rVV10, with Bader's analysis of the density", "program": "our DFT code", "known_error": "In our tests on over 100 crystals, our DFT code's and VASP's mean charges of an element differed by 0.01 e in the median, and by about 0.3 e at most, in perchlorates, where our DFT code's match a calculation with all the electrons."}, "notes": ["A Bader charge is not an oxidation state: in a salt it's usually smaller, and in an alloy it also counts how the atoms share the space.", "Our own script averages the atoms' charges, and gives any maximum of the density on a bond between two like atoms of a non-metal or metalloid to those atoms.", "The remaining notes are on the crystal's structure and ground state.", "The gap of a halide in r²SCAN+rVV10 is typically 25 to 35% too narrow, by our tests."], "values": {"mean_charges_e": {"Cs": 0.87, "K": 0.9, "Cd": 1.23, "Cl": -0.73}, "mean_basin_volumes_Å3": {"Cs": 38.1, "K": 23.8, "Cd": 15.2, "Cl": 32.2}}, "structure": {"cell": {"a": 5.198, "c": 26.935}, "sites": [["Cs", "4e", 0, 0, 0.1799], ["K", "2a", 0, 0, 0], ["Cd", "4e", 0, 0, 0.4032], ["Cl", "2b", 0, 0, 0.5], ["Cl", "4e", 0, 0, 0.3077], ["Cl", "8g", 0, 0.5, 0.0901]], "relaxed_in": "r²SCAN+rVV10", "starting_structure": "a calculated one from the Alexandria database"}, "ground_state": {"method": "r²SCAN+rVV10", "program": "our DFT code", "energy_above_hull_meV_per_atom": 28, "magnetic_order": "none"}, "notes_on_the_results": {"notes": ["The basins leave out 2% of the cell, where the density is under 0.001 electrons per bohr³."]}, "run_times": {"this_property": ["Our DFT code, r²SCAN+rVV10 single point with Bader charges (12 atoms, 100 k-points): 26 s on 4 vCPUs (AMD EPYC)."]}}